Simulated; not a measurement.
{"series": "Core levels after adsorption of the secondary amines on bare TiN(100)", "what_changes": "the alkyl groups", "about": "These values are gathered from the members' own records, and the series may have further members that aren't given here. A pair of members is compared in the methods that have both. The methods disagree on it if two put it in opposite orders, each by more than any stated margin, and it's otherwise too close to tell if one is within that margin. Signs are counted likewise. A percentage is null where the mean size is within the margin. Agreement between methods doesn't show that they're right.", "quantities": [{"quantity": "N 1s binding energy from the Fermi level, in eV", "methods_and_checks": ["Plane-wave PAW DFT in VASP 6.6.1, as the difference of total energies with and without a core hole, corrected on a surface for the hole's periodic images. Each functional takes the same structure, which r²SCAN+rVV10 in our DFT code relaxed, mostly from a learned potential's proposal. Each element's binding energies are tied to one measured line, so the functionals' agreement on their size shows little, and it's their changes between members that test them. The runs have a frozen core, and on our test molecules r²SCAN's 2p shifts of Al, Si, P and S were on average 6 to 7% larger than all-electron PySCF's, by up to 0.6 eV, and some metals' were off by as large a share or more. A small shift whose initial- and final-state parts nearly cancel can be off by a larger one. A member with unlike atoms of an element gives the sort that its note names. Unless the quantity names an element, that atom can be of another element from one member to the next, as the one that binds comes first. Outside metals each face has its own zero, its vacuum level, so a change of binding energy between faces includes that of their potentials, and spectra wouldn't show it as it stands. Members can differ in their site and coverage, and their own records have the known errors."], "members": [{"member": "HNMe2", "note": "1s of N in HNMe2, bonded to H and 2 C, and to Ti of the surface; its own record has a doubt; its sort is unchecked against measurements. With a hole in every cell the work function is under 2 eV, so the species probably draws too many electrons.", "r²SCAN": 401.11, "RPBE": 401.03, "PBEsol": 401.04}, {"member": "HNEtMe", "note": "1s of N in HNEtMe, bonded to H and 2 C, and to Ti of the surface; its own record has a doubt; its sort is unchecked against measurements. With a hole in every cell the work function is under 2 eV, so the species probably draws too many electrons.", "r²SCAN": 401.01, "RPBE": 400.92, "PBEsol": 400.92}], "agreement": {"margin": 0.1, "all methods": {"on_each_member's_sign": {"agree": 2, "disagree": 0}, "on_each_pair's_order": {"agree": 0, "disagree": 0, "too_close_to_tell": 1}}, "RPBE against r²SCAN": {"on_each_member's_sign": {"agree": 2, "disagree": 0}, "on_each_pair's_order": {"agree": 0, "disagree": 0, "too_close_to_tell": 1}, "mean_difference": -0.085, "mean_absolute_difference_as_percent_of_the_mean_size": 0.0, "mean_absolute_difference_in_changes_between_members_as_percent_of_their_mean_size": 10.0}, "PBEsol against r²SCAN": {"on_each_member's_sign": {"agree": 2, "disagree": 0}, "on_each_pair's_order": {"agree": 0, "disagree": 0, "too_close_to_tell": 1}, "mean_difference": -0.08, "mean_absolute_difference_as_percent_of_the_mean_size": 0.0, "mean_absolute_difference_in_changes_between_members_as_percent_of_their_mean_size": 20.0}}}, {"quantity": "shift of the named atom's line from the free molecule's, in eV", "methods_and_checks": ["Plane-wave PAW DFT in VASP 6.6.1, as the difference of total energies with and without a core hole, corrected on a surface for the hole's periodic images. Each functional takes the same structure, which r²SCAN+rVV10 in our DFT code relaxed, mostly from a learned potential's proposal. Each element's binding energies are tied to one measured line, so the functionals' agreement on their size shows little, and it's their changes between members that test them. The runs have a frozen core, and on our test molecules r²SCAN's 2p shifts of Al, Si, P and S were on average 6 to 7% larger than all-electron PySCF's, by up to 0.6 eV, and some metals' were off by as large a share or more. A small shift whose initial- and final-state parts nearly cancel can be off by a larger one. A member with unlike atoms of an element gives the sort that its note names. Unless the quantity names an element, that atom can be of another element from one member to the next, as the one that binds comes first. Outside metals each face has its own zero, its vacuum level, so a change of binding energy between faces includes that of their potentials, and spectra wouldn't show it as it stands. Members can differ in their site and coverage, and their own records have the known errors."], "members": [{"member": "HNMe2", "note": "1s of N in HNMe2, bonded to H and 2 C, and to Ti of the surface; counted from free HNMe2's N bonded to H and 2 C; its own record has a doubt; its sort is unchecked against measurements. With a hole in every cell the work function is under 2 eV, so the species probably draws too many electrons.", "r²SCAN": -1.04, "RPBE": -1.18, "PBEsol": -1.02}, {"member": "HNEtMe", "note": "1s of N in HNEtMe, bonded to H and 2 C, and to Ti of the surface; counted from free HNEtMe's N bonded to H and 2 C; its own record has a doubt; its sort is unchecked against measurements. With a hole in every cell the work function is under 2 eV, so the species probably draws too many electrons.", "r²SCAN": -0.93, "RPBE": -1.07, "PBEsol": -0.92}], "agreement": {"margin": 0.1, "all methods": {"on_each_member's_sign": {"agree": 2, "disagree": 0}, "on_each_pair's_order": {"agree": 0, "disagree": 0, "too_close_to_tell": 1}}, "RPBE against r²SCAN": {"on_each_member's_sign": {"agree": 2, "disagree": 0}, "on_each_pair's_order": {"agree": 1, "disagree": 0}, "mean_difference": -0.14, "mean_absolute_difference_as_percent_of_the_mean_size": 14.2, "mean_absolute_difference_in_changes_between_members_as_percent_of_their_mean_size": 0.0}, "PBEsol against r²SCAN": {"on_each_member's_sign": {"agree": 2, "disagree": 0}, "on_each_pair's_order": {"agree": 0, "disagree": 0, "too_close_to_tell": 1}, "mean_difference": 0.015, "mean_absolute_difference_as_percent_of_the_mean_size": 1.5, "mean_absolute_difference_in_changes_between_members_as_percent_of_their_mean_size": 9.1}}}, {"quantity": "C 1s binding energy from the Fermi level, in eV", "methods_and_checks": ["Plane-wave PAW DFT in VASP 6.6.1, as the difference of total energies with and without a core hole, corrected on a surface for the hole's periodic images. Each functional takes the same structure, which r²SCAN+rVV10 in our DFT code relaxed, mostly from a learned potential's proposal. Each element's binding energies are tied to one measured line, so the functionals' agreement on their size shows little, and it's their changes between members that test them. The runs have a frozen core, and on our test molecules r²SCAN's 2p shifts of Al, Si, P and S were on average 6 to 7% larger than all-electron PySCF's, by up to 0.6 eV, and some metals' were off by as large a share or more. A small shift whose initial- and final-state parts nearly cancel can be off by a larger one. A member with unlike atoms of an element gives the sort that its note names. Unless the quantity names an element, that atom can be of another element from one member to the next, as the one that binds comes first. Outside metals each face has its own zero, its vacuum level, so a change of binding energy between faces includes that of their potentials, and spectra wouldn't show it as it stands. Members can differ in their site and coverage, and their own records have the known errors."], "members": [{"member": "HNMe2", "note": "1s of C in HNMe2, bonded to 3 H and N; its own record has a doubt; its sort is unchecked against measurements. With a hole in every cell the work function is under 2 eV, so the species probably draws too many electrons.", "r²SCAN": 287.18, "RPBE": 287.03, "PBEsol": 286.97}, {"member": "HNEtMe", "note": "1s of C in HNEtMe, bonded to 3 H and N; its own record has a doubt; its sort is unchecked against measurements. With a hole in every cell the work function is under 2 eV, so the species probably draws too many electrons.", "r²SCAN": 287.15, "RPBE": 287.0, "PBEsol": 286.94}], "agreement": {"margin": 0.1, "all methods": {"on_each_member's_sign": {"agree": 2, "disagree": 0}, "on_each_pair's_order": {"agree": 0, "disagree": 0, "too_close_to_tell": 1}}, "RPBE against r²SCAN": {"on_each_member's_sign": {"agree": 2, "disagree": 0}, "on_each_pair's_order": {"agree": 0, "disagree": 0, "too_close_to_tell": 1}, "mean_difference": -0.15, "mean_absolute_difference_as_percent_of_the_mean_size": 0.1, "mean_absolute_difference_in_changes_between_members_as_percent_of_their_mean_size": null}, "PBEsol against r²SCAN": {"on_each_member's_sign": {"agree": 2, "disagree": 0}, "on_each_pair's_order": {"agree": 0, "disagree": 0, "too_close_to_tell": 1}, "mean_difference": -0.21, "mean_absolute_difference_as_percent_of_the_mean_size": 0.1, "mean_absolute_difference_in_changes_between_members_as_percent_of_their_mean_size": null}}}, {"quantity": "shift from the substrate's own line, of a surface atom that the species has changed, in eV", "methods_and_checks": ["Plane-wave PAW DFT in VASP 6.6.1, as the difference of total energies with and without a core hole, corrected on a surface for the hole's periodic images. Each functional takes the same structure, which r²SCAN+rVV10 in our DFT code relaxed, mostly from a learned potential's proposal. Each element's binding energies are tied to one measured line, so the functionals' agreement on their size shows little, and it's their changes between members that test them. The runs have a frozen core, and on our test molecules r²SCAN's 2p shifts of Al, Si, P and S were on average 6 to 7% larger than all-electron PySCF's, by up to 0.6 eV, and some metals' were off by as large a share or more. A small shift whose initial- and final-state parts nearly cancel can be off by a larger one. A member with unlike atoms of an element gives the sort that its note names. Unless the quantity names an element, that atom can be of another element from one member to the next, as the one that binds comes first. Outside metals each face has its own zero, its vacuum level, so a change of binding energy between faces includes that of their potentials, and spectra wouldn't show it as it stands. Members can differ in their site and coverage, and their own records have the known errors."], "members": [{"member": "HNMe2", "note": "2p3/2 of surface Ti bonded to 5 N, and to N of the species; its sort is unchecked against measurements", "r²SCAN": 0.17, "RPBE": 0.13, "PBEsol": 0.13}, {"member": "HNEtMe", "note": "2p3/2 of surface Ti bonded to 5 N, and to N of the species; its sort is unchecked against measurements", "r²SCAN": 0.17, "RPBE": 0.13, "PBEsol": 0.13}], "agreement": {"margin": 0.1, "all methods": {"on_each_member's_sign": {"agree": 2, "disagree": 0}, "on_each_pair's_order": {"agree": 0, "disagree": 0, "too_close_to_tell": 1}}, "RPBE against r²SCAN": {"on_each_member's_sign": {"agree": 2, "disagree": 0}, "on_each_pair's_order": {"agree": 0, "disagree": 0, "too_close_to_tell": 1}, "mean_difference": -0.04, "mean_absolute_difference_as_percent_of_the_mean_size": 23.5, "mean_absolute_difference_in_changes_between_members_as_percent_of_their_mean_size": null}, "PBEsol against r²SCAN": {"on_each_member's_sign": {"agree": 2, "disagree": 0}, "on_each_pair's_order": {"agree": 0, "disagree": 0, "too_close_to_tell": 1}, "mean_difference": -0.04, "mean_absolute_difference_as_percent_of_the_mean_size": 23.5, "mean_absolute_difference_in_changes_between_members_as_percent_of_their_mean_size": null}}}]}